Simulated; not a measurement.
{"formula": "Cu2ZnSnS4", "space_group": "P-42m", "property": "electric field gradients and quadrupole couplings", "method": {"name": "r²SCAN", "program": "dft", "known_error": "In our tests on 74 crystals, 83 quadrupole couplings of various elements lay typically 10% from the measured ones, and within 25% four times in five, though small ones can be far off."}, "notes": ["The gradients are for atoms at rest. Vzz is the tensor's principal value of largest size. A coupling is the size of eQVzz/h, for the isotope's tabulated quadrupole moment Q (Stone, IAEA, INDC(NDS)-0833, 2021).", "Spin–orbit coupling is left out, which can move the gradients at and beside Sn. In our tests it moved some heavy elements' by next to nothing, and Bi's in Bi₂Se₃ by over half.", "The remaining notes are on the crystal's structure and ground state.", "r²SCAN puts Cu's and Ag's filled d levels too high, so such a compound's gap is typically 0.6 to 1.1 eV too narrow, and can close."], "values": {"sites": {"Cu": {"Vzz_1e21_V_per_m2": 1.6, "asymmetry": 0.42, "Vzz_axis": "at right angles to c", "isotope": "63Cu", "quadrupole_coupling_size_MHz": 8.51, "highest_NQR_line_MHz": 4.38}, "Zn": {"Vzz_1e21_V_per_m2": 0.36, "asymmetry": 0.0, "isotope": "67Zn", "quadrupole_coupling_size_MHz": 1.06, "highest_NQR_line_MHz": 0.318}, "Sn": {"Vzz_1e21_V_per_m2": 1.47, "asymmetry": 0.0}, "S": {"Vzz_1e21_V_per_m2": 10.9, "asymmetry": 0.35, "isotope": "33S", "quadrupole_coupling_size_MHz": 18.4, "highest_NQR_line_MHz": 9.37}}}, "structure": {"cell": {"a": 5.405, "c": 5.426}, "sites": [["Cu", "2e", 0.5, 0, 0], ["Zn", "1b", 0.5, 0.5, 0.5], ["Sn", "1c", 0, 0, 0.5], ["S", "4n", 0.2578, 0.2578, 0.2345]], "relaxed_in": "r²SCAN", "starting_structure": "a calculated one from the Open Quantum Materials Database"}, "ground_state": {"method": "r²SCAN", "program": "dft", "energy_above_hull_meV_per_atom": 6, "magnetic_order": "none"}, "notes_on_the_results": {"notes": ["By Löwdin's projections, Cu's d orbitals hold 9.80 electrons, and dxy + dx²−y² − (dxz + dyz)/2 − dz² is +0.04, with z along the axis of Vzz. These counts move charge from anions to cations, so they compare only between sites with like neighbours, and to about 0.03 electron. A positive imbalance makes Vzz more positive, but uneven p orbitals, which aren't counted, often outweigh it."]}, "run_times": {"this_property": ["r²SCAN single point with electric field gradients (8 atoms, 250 k-points): 14 s on 4 vCPUs (AMD EPYC).", "r²SCAN single point (8 atoms, 250 k-points): 15 s on 4 vCPUs (AMD EPYC).", "Together these used 1.9 vCPU-minutes."]}}